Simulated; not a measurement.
{"step": "Hf(NH)Br* → HfBr* + NH*", "face": "HfN(100)", "about": "Part of a network of reactions for the thermal atomic layer deposition of HfN on itself. The slab was cut from the crystal at rev-vdW-DF2's lattice (a = 4.529 Å), and is 6.9 Å thick, with its lowest 50% of atoms held and Hf and N outermost. In rev-vdW-DF2 it had the lowest surface energy of 6 endings with the film's own formula, of 6 low-index faces that aren't polar, each in its smallest cell. In rev-vdW-DF2's tests of this slab with Cl, CO and an adatom, a finer k-mesh than the energies' moved an energy of adsorption by up to 0.02 eV (1.1%), a wider cell (where the site was the same) by 0.01 eV (0.6%), and more held layers by 0.07 eV (3.0%), where the percentages are of those energies' mean size. Its low work function can bring the program's warning of density in the vacuum, but 7.5 Å more vacuum moved the energies of NH₃, NH₂ and Br by at most 0.001 eV (0.1% of their binding). Vibrations are taken on a rigid slab, so by the reduced mass the stretch of a bond to one of its N, other than H's, can be a quarter or more too low.", "method": "Plane-wave PAW DFT in our DFT code. rev-vdW-DF2 made the structures and vibrations, from starts that learned potentials proposed, and r²SCAN+rVV10, optB88-vdW and RPBE are single points on those structures. optB88-vdW is close kin to rev-vdW-DF2, so their agreement shows little, and RPBE has no dispersion, so it binds large fragments too weakly. A star marks what is adsorbed. Each fragment is alone in its cell on a clean face, where a film that grows is crowded and rough. Energies are electronic, with no zero-point energy unless they say so. The slab is Hf40N40, with its lowest 40 atoms held, in a cell of 1.03 nm² by 25 Å, with a dipole correction. Its k-mesh is 2×2 shifted for structures and 3×3 for energies, which are extrapolated from a Gaussian smearing of 0.2 eV. Each energy had a search for lower electronic states. rev-vdW-DF2's also tested for a magnet, and the other methods have spin only where it found one. Wavenumbers are with the slab held still, so by the reduced mass the stretch of a bond to one of its atoms is too low, by up to about half where that atom is much the lighter. Reactants and products are each at their lowest found, and apart, from runs that aren't among those timed here. Atoms count as bonded within 1.22 times the sum of their covalent radii plus 0.1 Å, and hollows of different stacking aren't told apart.", "search": "The learned potential PET-MAD began 18 scans and 40 guesses with the bonds half made, and refined the lowest, which it also tried at 24 other places. Another learned potential climbed from 32 copies of the lowest tops. DFT tried 1 of the lowest paths, and a lower one may exist. Moves between sites and conformers are taken to be faster than the step. One calculator jumped between all these structures, which is the likely cause of any warning on its trajectory's energy.", "known_errors": ["Against 15 barriers of small molecules on Ru, Rh, Ir and NiAl, derived from measurements (three are those of functionals that match molecular beams, one of them RPBE), the mean absolute error was 0.41 eV (46% of the mean size) in rev-vdW-DF2, 0.50 (55%) in r²SCAN+rVV10, 0.35 (39%) in optB88-vdW and 0.16 (18%) in RPBE. On average rev-vdW-DF2 put the 7 from the gas 0.56 eV (77%) too low, the 5 splittings on the surface 0.29 eV (31%) too low and the 3 recombinations 0.28 eV (22%) too high. In rev-vdW-DF2, 29 differences between them of over 0.2 eV (0.87 on average) were 58% off, and 86% had the right sign. So rev-vdW-DF2 missed our pass mark (0.2 eV and 25%, with differences under 50% off and 85% right in sign). RPBE met it. Trends between faces are barely tested. No measured case had a halogen, a precursor or a large ligand, or was on Mo or a silicide.", "In all 26 whole reactions that were checked against tabulated enthalpies (of metal halides, carbonyls and RuO₄), all four methods put the way from the gaseous precursor to the film too far uphill, by a mean 1.6 to 1.9 eV a molecule (47% to 57% of the mean size). Their spread doesn't show this error, and how it's shared among the steps is unknown.", "A random 162 steps were searched again on PET-MAD alone, about three times as hard and from another seed. In rev-vdW-DF2 its top was over 0.1 eV lower (about 14% of a typical barrier) in 24, and that much higher in 11. Only 10 of the lower ones were converged saddles that lead to the products, and those were at most 0.5 eV lower.", "As a test of the program alone, VASP made r²SCAN+rVV10 single points on the same structures for 1099 steps of smaller fragments without spin. Its barriers differed from our DFT code's by a mean 0.004 eV (0.6% of their mean size), and by at most 0.03."], "outcome": "The top is a saddle that was converged on DFT's forces, with a negative curvature along its mode. DFT relaxations from its two sides gave the structures before and after it. Those could stop at 0.05 eV/Å, so either may be a shelf and no true minimum.", "top_above_the_reactants_eV": {"rev-vdW-DF2": 2.75, "r²SCAN+rVV10": 2.82, "optB88-vdW": 2.67, "RPBE": 2.72, "range": "0.15 eV, 5% of their mean size (0.15 eV without RPBE)"}, "reaction_energy_eV": {"rev-vdW-DF2": 2.42, "r²SCAN+rVV10": 2.3, "optB88-vdW": 2.31, "RPBE": 2.15, "range": "0.27 eV, 12% of their mean size (0.12 eV without RPBE)", "signs": "agree"}, "rates": {"about": "By transition-state theory, at kT/h over the highest in free energy of the top and the two sides, with no tunnelling, diffusion or count of equivalent paths. Where two fragments meet, a constant is per site, and is to be multiplied by both coverages. The adsorbate's atoms vibrate harmonically on a rigid slab, with imaginary modes and those under 50 cm⁻¹ raised to that, which understates the entropy of what is loosely bound.", "°C": [200, 300, 400], "forward": {"rev-vdW-DF2_zero_point_change_to_the_top_eV": -0.04, "rev-vdW-DF2_prefactor_over_the_top_at_300_°C_per_s": "1.4e+13", "log10_rate_constant_per_s": {"rev-vdW-DF2": [-15.8, -10.7, -7.1], "r²SCAN+rVV10": [-16.5, -11.3, -7.6], "optB88-vdW": [-14.9, -10.0, -6.5], "RPBE": [-15.5, -10.5, -6.9], "range": [1.6, 1.3, 1.1], "range_without_RPBE": [1.6, 1.3, 1.1]}}, "backward": {"rev-vdW-DF2_zero_point_change_to_the_top_eV": -0.04, "rev-vdW-DF2_prefactor_over_the_top_at_300_°C_per_s": "4.8e+12", "log10_rate_constant_per_s": {"rev-vdW-DF2": [9.5, 10.1, 10.5], "r²SCAN+rVV10": [7.4, 8.4, 9.1], "optB88-vdW": [9.2, 9.9, 10.3], "RPBE": [7.0, 8.0, 8.7], "range": [2.5, 2.1, 1.8], "range_without_RPBE": [2.1, 1.7, 1.4]}}}, "in_rev-vdW-DF2": {"apart": {"Hf(NH)Br*": "Hf to 4 Hf and 1 N; Br to 1 Hf; N to 1 Hf", "HfBr*": "Hf to 4 Hf and 1 N; Br to 1 Hf", "NH*": "N to 1 Hf"}, "along_the_path": {"before": {"eV_against_the_top_on_the_structures_mesh": -2.72, "parting_Hf1–N3_Å": 1.98, "bonded": "Hf to 4 Hf and 1 N; Br to 1 Hf; N to 1 Hf"}, "top": {"eV_against_the_top_on_the_structures_mesh": 0.0, "parting_Hf1–N3_Å": 3.72, "bonded": "Hf to 4 Hf and 1 N; Br to 1 Hf; N to 2 Hf"}, "after": {"eV_against_the_top_on_the_structures_mesh": -0.15, "parting_Hf1–N3_Å": 3.72, "bonded": "Hf to 4 Hf and 1 N; Br to 1 Hf; N to 2 Hf"}}, "at_the_top": {"bonds_to_the_slab_Å": {"Hf1–N(s)": [2.12], "Hf1–Hf(s)": [3.06, 3.06, 3.06, 3.12], "Br2–Hf(s)": [2.84], "N3–Hf(s)": [2.07, 2.23]}, "own_bonds_Å": {"Hf1–Br2": 2.61, "N3–H4": 1.02}, "bader_charge_e": -1.14, "bader_charges_e": {"Hf1": 0.64, "Br2": -0.68, "N3": -1.44, "H4": 0.33}, "work_function_eV": {"clean": 2.87, "with_it": 3.25}, "d_band_centre_of_the_bonded_atoms_when_clean_eV": 1.44, "largest_move_of_a_slab_atom_Å": 0.37, "wavenumbers_cm-1": "419i 42 56 76 92 137 182 186 273 519 619 3440", "structure_Å": "Hf1 0.00 0.00 2.07; Br2 2.27 -1.04 2.82; N3 -3.66 0.60 1.74; H4 -3.60 0.59 2.76; Hf(s) -1.03 -1.96 -0.04; Hf(s) 0.96 2.13 0.00; Hf(s) -2.15 1.10 0.18; Hf(s) 2.06 -0.91 0.00; N(s) -0.05 0.10 -0.05; Hf(s) -4.97 0.14 0.21"}}, "run_times": ["a search for a fragment's poses with the learned potential PET-MAD (84 atoms): 349 s on 16 vCPUs (Intel Xeon).", "a search for a step's saddles with the learned potential PET-MAD (84 atoms): 1,117 s on 16 vCPUs (AMD EPYC).", "rev-vdW-DF2 search for a saddle and its ends in our DFT code, with the learned potential PET-MAD choosing the steps (84 atoms): 1,366 s on 16 vCPUs (Intel Xeon).", "rev-vdW-DF2 relaxation of a slab in our DFT code (80 atoms): 41 s on 16 vCPUs (AMD EPYC).", "rev-vdW-DF2 single point on a slab in our DFT code, with a search for lower electronic states, 3 runs (80 to 84 atoms): 50 to 641 s each on 16 vCPUs (AMD EPYC, Intel Xeon).", "r²SCAN+rVV10 single point on a slab in our DFT code, with a search for lower electronic states, 2 runs (80 to 84 atoms): 172 to 185 s each on 16 vCPUs (AMD EPYC).", "optB88-vdW single point on a slab in our DFT code, with a search for lower electronic states, 2 runs (80 to 84 atoms): 68 to 136 s each on 16 vCPUs (AMD EPYC).", "RPBE single point on a slab in our DFT code, with a search for lower electronic states, 2 runs (80 to 84 atoms): 60 to 81 s each on 16 vCPUs (AMD EPYC).", "searches for saddles and their ends with a learned potential, and not DFT (84 atoms): 19 s on one shared H100.", "rev-vdW-DF2 force constants of an adsorbate by finite differences in our DFT code (84 atoms): 834 s on 16 vCPUs (Intel Xeon)."]}